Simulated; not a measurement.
{"material": "Pm-3m NiAl(110) on Cmcm BaPd(010)", "family": "joints between two conductors", "design": {"substrate": "BaPd", "film": "NiAl", "fit": 1}, "method": "One abrupt interface between two stoichiometric slabs in vacuum, at 0 K, with the film strained to the substrate. Indices are on the axes of each space group's standard setting. Each crystal was relaxed beforehand in r²SCAN+rVV10 in VASP. The learned potential PET-MAD ranked its faces and endings, and with D3 chose the arrangement, and but for magnetic metals and some other magnets set the film's thinning and inner displacements and each slab's far face, which DFT holds as they are. r²SCAN+rVV10 in our DFT code (PAW, 480 eV, dipole correction) relaxed up to 6 Å on each side of the interface, and the same atoms of each slab alone, for up to three pairs of endings. The values are those of the pair with the highest work of separation less the cost of its two cuts, which is the potential's less what the bare slabs gain in DFT.", "check_against_measurements": {"summary": "The works were compared with published values for 30 pairs. The 6 pairs of solid elements, whose values rest on estimated surface energies, were 0.27 J/m² off (root mean square), but the 24 of a metal on a carbide, nitride or boride, mostly measured as liquid drops and then raised by 28% (the median by which the solid metals' calculated surface energies exceed their liquids' measured surface tensions), were 1.3 J/m² too high on average, and their differences hardly beat predicting none (1.15 against 1.26 J/m²). The work functions of 41 faces, nearly all of elements, were 0.31 eV off, and 0.11 eV too low on average. Works between other compounds, and the distance, are unchecked. About a fifth of the library was added after this comparison: most of its magnets, ordered alloys and semimetals, every crystal of over 24 atoms, and those with Pr, Nd or a noble gas.", "properties": {"work of separation": {"bar": "missed, with an error in a change of 1.18 J/m², against a bar of 0.45 and 1.44 for predicting no change", "least_change_taken_as_resolved": "1.45 J/m²"}, "contact potential": {"bar": "missed, with an error in a change of 0.41 eV, against a bar of 0.30 and 0.82 for predicting no change", "least_change_taken_as_resolved": "0.45 eV"}}}, "warnings": ["Nothing tests how far the two crystals would react in time, or whether this interface could be grown. Other faces, endings or oxygen contents can give very different values."], "substrate": {"formula": "BaPd", "space_group": "Cmcm", "lattice_lengths_A": [4.395, 11.812, 4.611], "face": "(010)", "cells_in_the_ending": 1, "outer_planes_before_relaxing": "Ba, Pd at 0.8 Å, Pd at 2.5 Å", "on_the_relaxed_bare_face": "each element's outermost atom lies at a depth of 0.0 Å for Ba and 1.0 Å for Pd", "bare_work_function_eV": 2.15}, "film": {"formula": "NiAl", "space_group": "Pm-3m", "lattice_lengths_A": [2.857, 2.857, 2.857], "face": "(110)", "cells_in_the_ending": 1, "outer_planes_before_relaxing": "NiAl, NiAl at 2.0 Å", "on_the_relaxed_bare_face": "each element's outermost atom lies at a depth of 0.0 Å for Al and 0.2 Å for Ni", "note": "The lattice lengths are the unstrained crystal's, and the bare levels the strained film's.", "bare_work_function_eV": 4.83}, "fit": "11 cells of NiAl(110) on 6 of BaPd(010), with [1-13] along [001], in 121.6 Å² and 180 atoms; the film is strained by −1.6% and −2.7% in the plane and +1.4% along its normal", "values": {"work_of_separation_J_per_m2": 1.16, "shortest_distance_across_A": 3.2, "contact_potential_eV": 2.68}, "standard_errors": {}, "definitions": {"work_of_separation_J_per_m2": "The energy to part the interface into two relaxed slabs, with the film still strained.", "shortest_distance_across_A": "The shortest distance between an atom of the substrate and one of the film.", "contact_potential_eV": "The film's work function less the substrate's, on the bare faces that join."}, "search": ["the learned potential PET-MAD, with D3's dispersion, relaxed 32 placings, and has a work of separation of 1.25 J/m² for this one", "BaPd ends, before relaxing and in one cell of its face, in Ba, Pd at 0.8 Å, Pd at 2.5 Å", "NiAl ends, before relaxing and in one cell of its face, in NiAl, NiAl at 2.0 Å"], "other_endings": [], "bonding": "shortest distance across 3.20 Å (Ni–Ba, the film's atom first); contacts within 1.17 times their covalent radii and 0.7 Å of both atoms' shortest: Ni–Ba 8.2 per nm² at 3.20–3.88 Å, Al–Ba 8.2 per nm² at 3.29–3.80 Å", "structure": {"cell_A": [[0.0, 9.222, 0.0], [-13.184, 0.0, 0.0], [0.0, 0.0, 35.84]], "symbols": "Ba Pd Pd Ba Ba Pd Pd Ba Ba Pd Pd Ba Ba Pd Pd Ba Ba Pd Pd Ba Ba Pd Pd Ba Ba Pd Pd Ba Ba Pd Pd Ba Ba Pd Pd Ba Ba Pd Pd Ba Ba Pd Pd Ba Ba Pd Pd Ba Ni Al Ni Al Ni Al Ni Al Ni Al Ni Al Ni Al Ni Al Ni Al Ni Al Ni Al Ni Al Ni Al Ni Al Ni Al Ni Al Ni Al Ni Al Ni Al Ni Al Ni Al Ni Al Ni Al Ni Al Ni Al Ni Al Ni Al Ni Al Ni Al Ni Al Ni Al Ni Al Ni Al Ni Al Ni Al Ni Al Ni Al Ni Al Ni Al Ni Al Ni Al Ni Al Ni Al Ni Al Ni Al Ni Al Ni Al Ni Al Ni Al Ni Al Ni Al Ni Al Ni Al Ni Al Ni Al Ni Al Ni Al Ni Al Ni Al Ni Al Ni Al Ni Al Ni Al Ni Al Ni Al Ni Al", "substrate_atoms": 48, "positions_from_the_learned_potential_A": [[-6.59, 1.16, 6.67], [-8.79, 3.47, 7.65], [-8.79, 1.16, 9.15], [-6.59, 3.46, 9.99], [-8.81, 1.15, 12.54], [-6.56, 3.44, 13.31], [-6.61, 1.12, 14.76], [-4.27, 3.46, 15.89], [-6.59, 5.77, 6.67], [-8.79, 8.08, 7.65], [-8.79, 5.77, 9.15], [-6.59, 8.07, 9.99], [-8.79, 5.76, 12.52], [-6.67, 8.04, 13.31], [-6.62, 5.74, 14.76], [-4.6, 7.97, 15.89], [-2.2, 1.16, 6.67], [-4.4, 3.47, 7.65], [-4.39, 1.16, 9.15], [-2.2, 3.46, 9.99], [-4.4, 1.14, 12.56], [-2.16, 3.44, 13.33], [-2.22, 1.17, 14.81], [-13.01, 3.58, 15.91], [-2.2, 5.77, 6.67], [-4.4, 8.08, 7.65], [-4.39, 5.77, 9.15], [-2.2, 8.07, 9.99], [-4.41, 5.75, 12.52], [-2.27, 8.1, 13.34], [-2.21, 5.77, 14.71], [-0.17, 8.09, 15.88], [-10.99, 1.16, 6.67], [-0.0, 3.47, 7.65], [-13.18, 1.16, 9.15], [-10.99, 3.46, 9.99], [-0.02, 1.17, 12.56], [-10.95, 3.46, 13.3], [-11.01, 1.19, 14.8], [-8.63, 3.44, 15.89], [-10.99, 5.77, 6.67], [-0.0, 8.08, 7.65], [-13.18, 5.77, 9.15], [-10.99, 8.07, 9.99], [-0.02, 5.77, 12.51], [-11.06, 8.11, 13.32], [-11.0, 5.78, 14.7], [-8.99, 8.04, 15.89], [-1.07, 3.18, 29.01], [-11.86, 2.76, 29.17], [-12.45, 4.02, 27.01], [-0.47, 1.92, 27.06], [-1.07, 3.18, 25.01], [-11.86, 2.76, 25.01], [-12.45, 4.02, 22.96], [-0.47, 1.92, 22.98], [-1.07, 3.18, 20.97], [-11.85, 2.75, 20.91], [-12.49, 4.03, 18.97], [-0.48, 1.9, 18.88], [-4.66, 1.5, 29.01], [-2.27, 1.08, 29.17], [-2.87, 2.34, 27.01], [-4.07, 0.24, 27.06], [-4.66, 1.5, 25.01], [-2.27, 1.08, 25.01], [-2.86, 2.34, 22.96], [-4.06, 0.24, 22.98], [-4.66, 1.5, 20.99], [-2.27, 1.08, 20.91], [-2.88, 2.36, 18.92], [-4.05, 0.27, 18.9], [-9.46, 2.34, 29.01], [-7.06, 1.92, 29.17], [-7.66, 3.18, 27.01], [-8.86, 1.08, 27.06], [-9.46, 2.34, 25.01], [-7.06, 1.92, 25.01], [-7.66, 3.18, 22.96], [-8.86, 1.08, 22.98], [-9.45, 2.34, 20.97], [-7.06, 1.91, 20.91], [-7.68, 3.2, 18.95], [-8.86, 1.09, 18.85], [-13.05, 0.66, 29.01], [-10.66, 0.25, 29.17], [-11.26, 1.5, 27.01], [-12.46, 8.63, 27.06], [-13.05, 0.66, 25.01], [-10.66, 0.24, 25.01], [-11.25, 1.5, 22.96], [-12.45, 8.62, 22.98], [-13.06, 0.66, 20.99], [-10.65, 0.26, 20.91], [-11.26, 1.5, 18.85], [-12.42, 8.62, 18.97], [-3.47, 8.21, 29.01], [-1.07, 7.79, 29.17], [-1.67, 9.05, 27.01], [-2.87, 6.95, 27.06], [-3.47, 8.21, 25.01], [-1.07, 7.79, 25.01], [-1.67, 9.05, 22.96], [-2.86, 6.95, 22.98], [-3.46, 8.21, 20.97], [-1.07, 7.79, 20.91], [-1.65, 9.03, 18.91], [-2.84, 6.94, 18.82], [-8.26, 9.05, 29.01], [-5.86, 8.63, 29.17], [-6.46, 0.66, 27.01], [-7.66, 7.79, 27.06], [-8.26, 9.05, 25.01], [-5.86, 8.63, 25.01], [-6.46, 0.67, 22.96], [-7.66, 7.79, 22.97], [-8.27, 9.05, 20.97], [-5.87, 8.64, 20.91], [-6.46, 0.66, 18.85], [-7.62, 7.78, 18.93], [-11.86, 7.37, 29.01], [-9.46, 6.95, 29.17], [-10.06, 8.21, 27.01], [-11.26, 6.11, 27.06], [-11.86, 7.37, 25.01], [-9.46, 6.95, 25.01], [-10.05, 8.21, 22.96], [-11.25, 6.11, 22.99], [-11.84, 7.35, 20.98], [-9.46, 6.94, 20.91], [-10.03, 8.2, 18.94], [-11.25, 6.11, 18.67], [-2.27, 5.69, 29.01], [-13.05, 5.28, 29.17], [-0.47, 6.53, 27.01], [-1.67, 4.44, 27.06], [-2.27, 5.69, 25.01], [-13.05, 5.27, 25.01], [-0.47, 6.53, 22.96], [-1.67, 4.44, 22.98], [-2.27, 5.7, 20.96], [-13.06, 5.28, 20.92], [-0.44, 6.52, 18.92], [-1.7, 4.44, 18.84], [-7.06, 6.53, 29.01], [-4.66, 6.11, 29.17], [-5.26, 7.37, 27.01], [-6.46, 5.27, 27.06], [-7.06, 6.53, 25.01], [-4.66, 6.11, 25.01], [-5.26, 7.37, 22.96], [-6.46, 5.28, 22.98], [-7.05, 6.52, 20.96], [-4.66, 6.11, 20.93], [-5.23, 7.37, 18.96], [-6.47, 5.29, 18.68], [-10.66, 4.86, 29.01], [-8.26, 4.44, 29.17], [-8.86, 5.69, 27.01], [-10.06, 3.6, 27.06], [-10.66, 4.86, 25.01], [-8.26, 4.44, 25.01], [-8.86, 5.69, 22.96], [-10.06, 3.6, 22.97], [-10.67, 4.87, 20.96], [-8.26, 4.45, 20.92], [-8.86, 5.7, 18.91], [-10.1, 3.61, 18.92], [-5.86, 4.02, 29.01], [-3.47, 3.6, 29.17], [-4.07, 4.86, 27.01], [-5.26, 2.76, 27.06], [-5.86, 4.02, 25.01], [-3.47, 3.6, 25.01], [-4.06, 4.86, 22.97], [-5.27, 2.77, 22.98], [-5.88, 4.03, 20.97], [-3.46, 3.6, 20.92], [-4.09, 4.87, 18.94], [-5.3, 2.76, 18.95]], "relaxed_positions_A": [[-6.59, 1.16, 6.67], [-8.79, 3.47, 7.65], [-8.79, 1.16, 9.15], [-6.59, 3.46, 9.99], [-8.8, 1.15, 12.49], [-6.55, 3.46, 13.31], [-6.6, 1.13, 14.71], [-4.26, 3.49, 15.9], [-6.59, 5.77, 6.67], [-8.79, 8.08, 7.65], [-8.79, 5.77, 9.15], [-6.59, 8.07, 9.99], [-8.8, 5.76, 12.51], [-6.66, 8.03, 13.31], [-6.61, 5.74, 14.79], [-4.59, 8.0, 15.89], [-2.2, 1.16, 6.67], [-4.4, 3.47, 7.65], [-4.39, 1.16, 9.15], [-2.2, 3.46, 9.99], [-4.41, 1.15, 12.5], [-2.16, 3.46, 13.32], [-2.21, 1.16, 14.73], [-13.03, 3.53, 15.9], [-2.2, 5.77, 6.67], [-4.4, 8.08, 7.65], [-4.39, 5.77, 9.15], [-2.2, 8.07, 9.99], [-4.41, 5.76, 12.5], [-2.27, 8.07, 13.32], [-2.21, 5.77, 14.74], [-0.17, 8.05, 15.89], [-10.99, 1.16, 6.67], [-0.0, 3.47, 7.65], [-13.18, 1.16, 9.15], [-10.99, 3.46, 9.99], [-0.01, 1.16, 12.5], [-10.94, 3.48, 13.31], [-11.0, 1.17, 14.73], [-8.65, 3.45, 15.9], [-10.99, 5.77, 6.67], [-0.0, 8.08, 7.65], [-13.18, 5.77, 9.15], [-10.99, 8.07, 9.99], [-0.01, 5.77, 12.5], [-11.05, 8.08, 13.31], [-11.01, 5.78, 14.78], [-8.97, 8.04, 15.89], [-1.06, 3.18, 29.09], [-11.85, 2.76, 29.25], [-12.45, 4.02, 27.09], [-0.47, 1.92, 27.14], [-1.06, 3.18, 25.09], [-11.85, 2.76, 25.08], [-12.45, 4.02, 23.02], [-0.47, 1.93, 23.04], [-1.07, 3.19, 20.99], [-11.85, 2.76, 20.96], [-12.48, 4.03, 19.01], [-0.48, 1.9, 18.91], [-4.66, 1.51, 29.09], [-2.26, 1.09, 29.25], [-2.86, 2.34, 27.09], [-4.06, 0.25, 27.14], [-4.66, 1.5, 25.09], [-2.26, 1.09, 25.08], [-2.86, 2.35, 23.02], [-4.06, 0.25, 23.04], [-4.66, 1.51, 21.01], [-2.26, 1.09, 20.96], [-2.88, 2.37, 18.98], [-4.04, 0.27, 18.93], [-9.45, 2.34, 29.09], [-7.06, 1.93, 29.25], [-7.66, 3.18, 27.09], [-8.86, 1.09, 27.14], [-9.45, 2.34, 25.09], [-7.06, 1.92, 25.08], [-7.66, 3.19, 23.02], [-8.86, 1.09, 23.04], [-9.45, 2.34, 21.0], [-7.06, 1.92, 20.96], [-7.68, 3.21, 19.0], [-8.85, 1.09, 18.87], [-13.05, 0.67, 29.09], [-10.65, 0.25, 29.25], [-11.25, 1.5, 27.09], [-12.45, 8.63, 27.14], [-13.05, 0.67, 25.09], [-10.65, 0.25, 25.08], [-11.25, 1.51, 23.02], [-12.45, 8.63, 23.03], [-13.05, 0.67, 21.01], [-10.65, 0.26, 20.96], [-11.26, 1.51, 18.94], [-12.41, 8.63, 18.99], [-3.46, 8.21, 29.09], [-1.06, 7.79, 29.25], [-1.66, 9.05, 27.09], [-2.86, 6.95, 27.14], [-3.46, 8.21, 25.09], [-1.06, 7.79, 25.08], [-1.66, 9.05, 23.02], [-2.86, 6.95, 23.04], [-3.46, 8.2, 21.0], [-1.06, 7.79, 20.96], [-1.64, 9.03, 18.98], [-2.83, 6.94, 18.84], [-8.26, 9.05, 29.09], [-5.86, 8.63, 29.25], [-6.46, 0.67, 27.09], [-7.66, 7.79, 27.14], [-8.26, 9.05, 25.09], [-5.86, 8.63, 25.08], [-6.46, 0.67, 23.02], [-7.65, 7.79, 23.03], [-8.26, 9.05, 21.0], [-5.86, 8.64, 20.96], [-6.45, 0.66, 18.95], [-7.62, 7.78, 18.96], [-11.85, 7.37, 29.09], [-9.45, 6.96, 29.25], [-10.05, 8.21, 27.09], [-11.25, 6.12, 27.14], [-11.85, 7.37, 25.09], [-9.45, 6.95, 25.08], [-10.05, 8.21, 23.02], [-11.25, 6.11, 23.05], [-11.83, 7.35, 21.0], [-9.44, 6.95, 20.96], [-10.03, 8.19, 19.0], [-11.24, 6.11, 18.67], [-2.26, 5.7, 29.09], [-13.05, 5.28, 29.25], [-0.47, 6.54, 27.09], [-1.66, 4.44, 27.14], [-2.26, 5.7, 25.09], [-13.05, 5.28, 25.08], [-0.46, 6.54, 23.02], [-1.66, 4.44, 23.04], [-2.26, 5.7, 20.99], [-13.05, 5.28, 20.97], [-0.44, 6.52, 18.99], [-1.69, 4.45, 18.86], [-7.06, 6.54, 29.09], [-4.66, 6.12, 29.25], [-5.26, 7.37, 27.09], [-6.46, 5.28, 27.14], [-7.06, 6.54, 25.09], [-4.66, 6.12, 25.08], [-5.26, 7.37, 23.02], [-6.46, 5.28, 23.05], [-7.04, 6.51, 20.99], [-4.65, 6.11, 20.97], [-5.23, 7.36, 19.01], [-6.46, 5.29, 18.68], [-10.65, 4.86, 29.09], [-8.26, 4.44, 29.25], [-8.86, 5.7, 27.09], [-10.05, 3.6, 27.14], [-10.65, 4.86, 25.09], [-8.26, 4.44, 25.08], [-8.85, 5.7, 23.01], [-10.06, 3.6, 23.03], [-10.67, 4.88, 20.99], [-8.26, 4.45, 20.96], [-8.85, 5.7, 18.98], [-10.09, 3.61, 18.95], [-5.86, 4.02, 29.09], [-3.46, 3.6, 29.25], [-4.06, 4.86, 27.09], [-5.26, 2.76, 27.14], [-5.86, 4.02, 25.09], [-3.46, 3.6, 25.08], [-4.06, 4.86, 23.02], [-5.26, 2.77, 23.03], [-5.87, 4.04, 21.0], [-3.46, 3.6, 20.97], [-4.09, 4.87, 19.0], [-5.3, 2.76, 18.97]], "largest_force_eV_per_A": 0.024}, "run_times": ["structure search with the learned potential PET-MAD and D3 (180 atoms): 133 s on 16 vCPUs (AMD EPYC).", "r²SCAN+rVV10 relaxation of a slab in our DFT code, 2 runs (48 to 180 atoms): 118 to 6,475 s each on 16 vCPUs (Intel Xeon).", "r²SCAN+rVV10 single point of a slab in our DFT code (180 atoms): 2,057 s on 60 vCPUs (Intel Xeon).", "r²SCAN+rVV10 single point of a slab in our DFT code (48 atoms): 303 s on 16 vCPUs (AMD EPYC).", "r²SCAN+rVV10 relaxation of a slab in our DFT code (132 atoms): 265 s on 16 vCPUs (Intel Xeon).", "r²SCAN+rVV10 single point of a slab in our DFT code (132 atoms): 261 s on 16 vCPUs (Intel Xeon)."]}